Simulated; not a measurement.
{"formula": "Bi4V2O11", "space_group": "P1", "property": "refractive index and optical absorption", "method": {"name": "r²SCAN with spin–orbit coupling, by independent particles, with the shift that would give HSE06's gap without the coupling, and without excitons, local fields or phonons", "program": "dft", "known_error": "In our tests it missed 15 measured gaps of compounds of Tl, Pb or Bi by 0.4 eV on average, mostly too low, and eight refractive indices were 4% too high."}, "notes": ["Each transition is smeared by 0.1 eV, which limits how well an onset is placed.", "The onsets share the error of HSE06's gap. In our tests on 35 oxides of early transition metals to which it gave over 4 eV, HSE06's gap was always wider than the measured one, mostly an edge of absorption, by 1.0 eV on average.", "The remaining notes are on the crystal's structure and ground state.", "Without spin–orbit coupling, a wide gap in r²SCAN+rVV10 of an oxide of Bi is typically within about 10% of the measured edge of absorption.", "With spin–orbit coupling a gap in r²SCAN+rVV10 is usually too narrow, so it needn't be nearer the real one than the gap without."], "caution": "The crystal's structure or ground state is in some doubt; see the notes after the results.", "structure": {"cell": {"a": 5.659, "b": 6.787, "c": 8.321, "alpha": 76.63, "beta": 75.5, "gamma": 70.26}, "sites": [["Bi", "1a", 0, 0, 0], ["Bi", "1a", 0.0741, 0.427, 0.6459], ["Bi", "1a", 0.5796, 0.6027, 0.3316], ["Bi", "1a", 0.9051, 1.0035, 0.5284], ["V", "1a", 0.4448, 0.145, 0.2817], ["V", "1a", 0.5812, 0.8212, 0.8935], ["O", "1a", 0.2194, 0.7032, 0.5038], ["O", "1a", 0.1744, 0.0972, 0.2695], ["O", "1a", 0.3436, 0.7154, 1.0073], ["O", "1a", 0.4022, 0.2945, 0.4386], ["O", "1a", 0.4412, 0.0792, 0.8541], ["O", "1a", 0.5897, 0.2585, 0.1034], ["O", "1a", 0.7405, 0.7337, 0.7027], ["O", "1a", 0.6668, 0.9008, 0.3368], ["O", "1a", 0.8039, 0.7672, 0.0218], ["O", "1a", 0.8366, 0.4193, 0.4925], ["O", "1a", 1.0222, 0.0617, 0.7351]], "relaxed_in": "r²SCAN+rVV10", "starting_structure": "a calculated one from the Alexandria database"}, "values": {"refractive_index_at_long_wavelengths": 2.17, "electronic_permittivity": 4.7, "refractive_index_at_589_nm": 2.26, "refractive_index_at_589_nm_by_polarisation": {"at 20° from c": 2.22, "nearly perpendicular to the ac plane": 2.24, "at 34° from a": 2.32}, "birefringence_at_long_wavelengths": 0.088, "birefringence_at_589_nm": 0.1, "abbe_number": 17, "onset_of_direct_absorption_at_1_per_μm_eV": 3.81, "onset_above_band_gap_eV": 0.03, "onset_of_direct_absorption_at_10_per_μm_eV": 4.0, "direct_absorption_at_589_nm_per_μm": 0, "efficiency_of_an_ideal_solar_cell_0.5_μm_thick_by_direct_absorption_percent": 0.2}, "measured": ["Measured on Bi2VO5.5 (alloy): refractive index 2.42 (visible range, exact wavelength not stated; sol-gel film annealed at 650 C, spectroscopic ellipsometry).", "Measured on Bi2VO5.5 (alloy): refractive index 2.4 (film, at 532 nm)."], "ground_state": {"method": "r²SCAN+rVV10", "program": "dft", "energy_above_hull_meV_per_atom": 100, "magnetic_order": "none"}, "notes_on_the_results": {"notes": ["Every transition is moved up by 0.89 eV, which without the coupling would make the least direct gap 4.03 eV, as in HSE06. The coupling narrows r²SCAN's least direct gap by 0.23 eV, to 2.91 eV, which the shift makes 3.81 eV. It narrows r²SCAN's band gap by 0.24 eV, and the same change turns the 4.02 eV in HSE06 into 3.77 eV.", "The polarisations' onsets lie close together: their spread, from where one reaches 1 per μm to where all do, is 0.01 eV.", "Up to 11 eV, the mean ε₂, smoothed by 0.1 eV, has a peak of 6.5 at 7.5 eV.", "Without the coupling, by the same functional and shift, absorption would reach 1 per μm at 4.03 eV, which is 0.01 eV above its band gap of 4.02 eV; the spread between polarisations would be 0.09 eV; the index at 589 nm would be 2.21; the Abbe number would be 20.5; a film's efficiency would be 0.0%.", "HSE06's own gap with the coupling is 3.59 eV, where this spectrum takes 3.77.", "The remaining notes are on the crystal's structure and ground state.", "The crystal's relaxation moved far from the starting structure.", "The crystal's strongest bonds, judged by their lengths, formed layers before its relaxation, and now form a three-dimensional network.", "By learned potentials' estimate, a mixture with Bi₃VO₇ (from OQMD, space group P-1), which is large and not calculated here, lies about 7 meV per atom below the lowest calculated mixture of competing phases. That is too little for an estimate to count, so the energy above the hull may be too low. The estimate rests on a structure that a learned potential relaxed, and DFT didn't.", "Another structure of this formula, one from the Materials Project in space group P2_1/c, lies 100 meV per atom below the crystal."]}, "run_times": {"this_property": ["r²SCAN single point (17 atoms, 32 k-points): 23 s on 4 vCPUs (Intel Xeon).", "r²SCAN single point (17 atoms, 140 k-points): 17 s on 16 vCPUs (AMD EPYC).", "r²SCAN single point with band energies, 2 runs (17 atoms, 32 k-points): 8 s (bands at 45 k-points) and 16 s (bands at 129 k-points) on 16 vCPUs (AMD EPYC).", "r²SCAN single point with band energies (17 atoms, 32 k-points, bands at 15 k-points): 43 s on 4 vCPUs (Intel Xeon).", "HSE06 single point with band energies (17 atoms, 18 k-points, bands at 8 k-points): 20 s on 16 vCPUs (AMD EPYC).", "r²SCAN+SOC single point with band energies (17 atoms, 32 k-points, with a search for the band edges over many further k-points): 23 s on 16 vCPUs (AMD EPYC).", "r²SCAN+SOC single point with independent-particle optics (17 atoms, 60 k-points, 480-point k-mesh for the optics, 290 bands): 7.1 min on 16 vCPUs (AMD EPYC).", "r²SCAN single point with independent-particle optics (17 atoms, 60 k-points, 480-point k-mesh for the optics, 145 bands): 63 s on 16 vCPUs (AMD EPYC).", "r²SCAN single point with independent-particle optics (17 atoms, 60 k-points, 145 bands, k·p interpolation between the k-points): 2.2 min on 4 vCPUs (Intel Xeon).", "Together these used 2.8 vCPU-hours."]}}